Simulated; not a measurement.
{"formula": "Tl3Bi2PuSe6", "space_group": "C2/m", "property": "altermagnetism and spin splitting", "method": {"name": "r²SCAN+rVV10", "program": "dft", "known_error": "Its classing of a given order agreed with a second analysis for all 137 antiferromagnets in our tests, so it is as sure as the calculated order and structure."}, "notes": ["These values belong to the calculated collinear order, which may well not be the real one, and another order would have others.", "In the calculated order, spins are opposed in all of the Pu–Pu pairs at 7.37 Å and in none at 7.38 Å. The real crystal's pattern can be another.", "The values leave out spin–orbit coupling.", "The remaining notes are on the crystal's structure and ground state.", "A partly filled 5f shell has several states in r²SCAN, and a calculation can end in one that is up to 0.1 eV per atom above the lowest, with another gap and another ranking of the magnetic orders.", "The moments on plutonium are the spins alone, without the orbital moment, which opposes the spin and is usually as large or larger. The real moments on plutonium, and their order, may be quite different, or they may vanish. With five 5f electrons plutonium's real moment is about 1 μB at most, and with six it is zero, so a larger spin here doesn't mean a larger real moment.", "r²SCAN puts the filled 5f levels of plutonium too high and the empty ones too low, so the real gap may be much wider than r²SCAN's.", "The ground state's band edges weren't searched for again with spin–orbit coupling, so its gap with that may be too wide. The ground state's two gaps alone don't show whether spin–orbit coupling has inverted the bands.", "With spin–orbit coupling a gap in r²SCAN+rVV10 is usually too narrow, unless the bands are inverted, so it needn't be nearer the real one than the gap without.", "r²SCAN+rVV10 can choose the wrong magnetic order, or give one to a crystal that really has none."], "caution": "The crystal's structure or ground state is in some doubt; see the notes after the results.", "values": {"is_altermagnet": false, "largest_spin_moment_within_a_sphere_μB": 4.84}, "structure": {"cell": {"a": 7.385, "b": 12.749, "c": 7.956, "beta": 108.03}, "sites": [["Tl", "2a", 0, 0, 0], ["Tl", "4g", 0, 0.3334, 0], ["Bi", "4h", 0, 0.1668, 0.5], ["Pu", "2d", 0, 0.5, 0.5], ["Se", "4i", 0.2391, 0, 0.7155], ["Se", "8j", 0.2376, 0.3346, 0.7146]], "relaxed_in": "r²SCAN+rVV10", "starting_structure": "a calculated one from the Alexandria database"}, "ground_state": {"method": "r²SCAN+rVV10", "program": "dft", "energy_above_hull_meV_per_atom": 2, "magnetic_order": "antiferromagnetic", "kind_of_order_is_decided_in_this_method": false}, "notes_on_the_results": {"notes": ["It isn't an altermagnet, since a translation takes one spin's atoms to the other's, which makes the two spins' bands the same at every k-point. None of the orders that were searched is one.", "The remaining notes are on the crystal's structure and ground state.", "The magnetic order is undecided, since the lowest states are too close to rank with confidence. The spins lie 7.4 Å or more apart and hardly couple, so they would be paramagnetic at all but the lowest temperatures."]}}